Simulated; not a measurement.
{"molecule": "TaCl4(NHMe)", "what": "How tetrachloro(methylamido)tantalum ionises, takes up an electron and breaks into ions, in the gas", "formula": "CH4Cl4NTa", "ligands": {"NHMe": "methylamido"}, "about": "Each species is calculated as one molecule in vacuum, in its lowest form found. Molecules are chosen to fill series, and some have never been made.", "series": ["The ions of TaCl4X, in the gas", "Ions by the loss of Cl from TaCl4X, in the gas", "Ions by the loss of X from TaCl4X, in the gas"], "method": {"program": "PySCF 2.15.1, with density fitting. Our own code converges most of its orbitals, by direct minimisation, moves the atoms, and does some of its sums in a faster order.", "structures": "Relaxed in ωB97X-D3(BJ) and def2-TZVP (def2-SVP on C and H past 12 atoms), with core potentials beyond Kr, and with diffuse s and p functions for an anion. Differences of its forces gave the harmonic vibrations. Hirshfeld's charges and spins rest on spherical, spin-restricted Hartree–Fock atoms in their ground configurations, with fractional fillings.", "search": "A neutral's shapes, conformers and spins were searched with the learned potential OrbMol-v2, and then with DFT. Each ion was relaxed in its likely spins, first in def2-SVP, from the neutral's structure, from forms that the potential proposed and, with up to 8 atoms, from stretched and bent ones. It's the lowest form that any start reached, even if its bonds changed. Other isomers weren't searched for, and may lie lower.", "energies": "Differences of single points on those structures, with all electrons and scalar relativity (X2C), in x2c-TZVPPall with diffuse s, p and d functions (on H, x2c-TZVPall with a diffuse s). Each electronic state is the lowest found in ωB97X-D3(BJ), and the other methods start from it. Open shells are unrestricted, and so is a singlet where that was found to lower it. The main method is ωB97M-V, whose VV10 term is added after convergence, and B2GP-PLYP is a double hybrid. Each species has the spin that is lowest in ωB97M-V, unless all three other functionals put another lower. PBE0, and r²SCAN more so, tend to spread a hole or an extra electron too widely, which makes such ions too stable. An anion counts only if it holds its electron, in ωB97M-V and at its own structure, since the energy of one that doesn't depends on the basis.", "CCSD(T)": "On BHandHLYP's determinant of the same state, in x2c-QZVPPall with diffuse s to f functions (on H, x2c-TZVPPall with diffuse s and p). The empty orbitals are cut to the natural ones with fillings over about 10⁻⁴, and MP2 adds the rest. The valence is correlated, with the outer core of groups 1 to 12 and the filled d shell of groups 13 and 14. It isn't extrapolated to a complete basis.", "shared_terms": "Every method's value includes the same spin–orbit shift, from two-component X2C with Boettger's screening, in a split-valence basis, with 30% exact and 70% non-collinear Slater exchange, whose spin part is scaled where a transition metal's spin would otherwise change. In tests that scaling itself lowered a state by up to 0.14 eV (2% of an ionisation energy), and which states had it isn't recorded. The shift can also miss much of a degenerate level's lowering, which matters most in small radicals of heavy metals. Adiabatic values and thresholds are for 0 K, with the same unscaled zero-point energies. Vertical ones have none. An affinity is positive where the anion lies below the neutral.", "neutrals_whose_search_was_refined_in_PBE0-D3(BJ)_in_dft": ["TaCl4(NHMe)", "TaCl4", "NHMe"]}, "checks_against_measurements": ["On 24 measured vertical ionisation energies of transition metals' compounds (d⁰ and d¹⁰ halides and oxides, metallocenes and two carbonyls), ωB97M-V is off by a mean of 0.22 eV (2.3%), which passes the limit of 5% that was set beforehand, as do its trends. It had no case like this one, so this counts as unchecked.", "On 23 measured adiabatic ionisation energies of transition metals' compounds (small oxides, carbonyls, Cp compounds and three monofluorides), ωB97M-V is off by a mean of 0.22 eV (2.9%), which passes the limit of 5% that was set beforehand, as do its trends. It had no case like this one, so this counts as unchecked.", "On 36 measured adiabatic electron affinities of transition metals' compounds (mostly oxides and carbonyls, with only two halides), ωB97M-V is off by a mean of 0.20 eV (9.8%), which passes the limit of 12% that was set beforehand, as do its trends. It had no case like this one, so this counts as unchecked.", "On 14 measured vertical detachment energies (two thirds of them of metal halides' closed-shell anions), ωB97M-V is off by a mean of 0.13 eV (2.7%), but that is too few to judge. It gave no value for 1 more. Its mean signed error is -2.0%, and its largest is 0.22 eV. Its differences between related molecules are 17% off, and 5 of the 5 that are clearly not zero have the right sign. The other methods' mean errors are PBE0-D3(BJ) 11.1% on 14, r²SCAN-D4 15.0% on 14, B2GP-PLYP-D3(BJ) 5.4% on 14, CCSD(T) 1.2% on 14.", "On 16 measured thresholds of dissociative ionisation (of halomethanes, three hydrides and three carbonyls), ωB97M-V is off by a mean of 0.25 eV (2.1%), which passes the limit of 3% that was set beforehand, as do its trends. It had no case like this one, so this counts as unchecked.", "Vertical affinities and the other thresholds have no check of their own."], "check_of_the_search": "120 of these molecules, of up to 25 atoms, were drawn at random and calculated again from other starts, with twice the search. Of 63 main-group ones, 59 kept their ionisation energies and adiabatic affinity within 0.05 eV (about 0.5% of an ionisation energy), and in 1 a value changed by over 0.2 eV or only one search found the ion. Of 57 with a transition metal, 54 kept their ionisation energies and adiabatic affinity within 0.05 eV (about 0.5% of an ionisation energy), and in none a value changed by over 0.2 eV or only one search found the ion.", "check_in_a_second_code": "Psi4 1.11 repeated ωB97M-V's single points for 56 small molecules drawn at random, from its own first guess and with no search for the electronic state. Of 99 adiabatic ionisation energies and affinities, 88 agree within 0.02 eV (about 0.2% of an ionisation energy, or 1% of an affinity), and 9 differ by over 0.1 eV. In 8 of those Psi4's total energies are the higher, as they would be if it stopped in a higher state. The median difference is 0.3 meV. ", "doubts": ["Some of these results are doubtful; see the notes after them."], "ionisation": {"vertical_ionisation_energy": {"eV": {"ωB97M-V": 10.08, "PBE0-D3(BJ)": 9.83, "r²SCAN-D4": 9.65, "B2GP-PLYP-D3(BJ)": 10.07, "CCSD(T)": 10.18}, "agreement": "They agree on its sign, and span 0.53 eV (5% of ωB97M-V's).", "of_which_eV": {"spin–orbit": -0.01}}, "adiabatic_ionisation_energy": {"eV": {"ωB97M-V": 8.89, "PBE0-D3(BJ)": 8.75, "r²SCAN-D4": 8.65, "B2GP-PLYP-D3(BJ)": 8.87, "CCSD(T)": 8.96}, "agreement": "They agree on its sign, and span 0.31 eV (3% of ωB97M-V's).", "of_which_eV": {"zero-point": -0.04, "spin–orbit": 0.02}}, "the_ion's_relaxation_from_the_neutral's_structure_in_ωB97M-V_eV": -1.18, "the_orbital_that_is_emptied_in_ωB97M-V": {"percent_on": {"N 2p": 62, "Cl 3p": 17, "H 1s": 9, "Ta 5d": 7}, "rms_radius_Å": 1.9, "without_that_electron_it_is_a": "doublet"}}, "attachment": {"vertical_electron_affinity": {"eV": {"ωB97M-V": 2.0, "PBE0-D3(BJ)": 1.85, "r²SCAN-D4": 1.71, "B2GP-PLYP-D3(BJ)": 1.77, "CCSD(T)": 1.87}, "agreement": "They agree on its sign, and span 0.29 eV (15% of ωB97M-V's).", "of_which_eV": {"spin–orbit": 0.07}}, "adiabatic_electron_affinity": {"eV": {"ωB97M-V": 2.27, "PBE0-D3(BJ)": 2.08, "r²SCAN-D4": 1.95, "B2GP-PLYP-D3(BJ)": 2.03, "CCSD(T)": 2.15}, "agreement": "They agree on its sign, and span 0.32 eV (14% of ωB97M-V's).", "of_which_eV": {"zero-point": 0.03, "spin–orbit": 0.05}}, "anion's_vertical_detachment_energy": {"eV": {"ωB97M-V": 2.58, "PBE0-D3(BJ)": 2.39, "r²SCAN-D4": 2.22, "B2GP-PLYP-D3(BJ)": 2.3, "CCSD(T)": 2.4}, "agreement": "They agree on its sign, and span 0.36 eV (14% of ωB97M-V's).", "of_which_eV": {"spin–orbit": 0.06}}, "the_ion's_relaxation_from_the_neutral's_structure_in_ωB97M-V_eV": -0.27, "the_extra_electron's_orbital_in_the_relaxed_anion_in_ωB97M-V": {"percent_on": {"Ta 5d": 73, "Cl 3p": 16, "beyond the free atoms' filled and partly filled shells": 6}, "rms_radius_Å": 1.7, "without_that_electron_it_is_a": "singlet"}}, "breaking": {"a_threshold_is": "The least energy that an electron has to bring, for two parts at rest in their lowest forms. An ion can appear later than that, since no barrier or rate of breaking is calculated, and attachment happens only at the molecule's resonances, which aren't calculated either. A negative threshold means that the step gives out energy. To break a bond into neutrals or an ion pair, an electron usually has to excite the molecule first, which can take several eV more than the energy given. Only the breaks that are listed were calculated, and another, such as one within a ligand or the loss of H2 or HX, may need less.", "breaks": [{"parts": [{"species": "TaCl3(NHMe)", "name": "trichloro(methylamido)tantalum", "spins": {"TaCl3(NHMe)": "doublet", "TaCl3(NHMe)⁺": "singlet", "TaCl3(NHMe)⁻": "singlet"}, "in_ωB97M-V_eV": {"adiabatic ionisation energy": 6.63, "adiabatic electron affinity": 1.34}}, {"species": "Cl", "name": "chlorine atom", "spins": {"Cl": "doublet", "Cl⁺": "triplet", "Cl⁻": "singlet"}, "in_ωB97M-V_eV": {"adiabatic ionisation energy": 12.99, "adiabatic electron affinity": 3.59}}], "thresholds": [{"bond dissociation energy at 0 K": "TaCl4(NHMe) → TaCl3(NHMe) + Cl", "eV": {"ωB97M-V": 3.78, "PBE0-D3(BJ)": 3.84, "r²SCAN-D4": 3.98, "B2GP-PLYP-D3(BJ)": 3.96, "CCSD(T)": 3.87}, "agreement": "They agree on its sign, and span 0.20 eV (5% of ωB97M-V's).", "of_which_eV": {"zero-point": -0.06, "spin–orbit": -0.07}}, {"dissociative ionisation": "e⁻ + TaCl4(NHMe) → TaCl3(NHMe)⁺ + Cl + 2 e⁻", "eV": {"ωB97M-V": 10.4, "PBE0-D3(BJ)": 10.36, "r²SCAN-D4": 10.39, "B2GP-PLYP-D3(BJ)": 10.37, "CCSD(T)": 10.4}, "agreement": "They agree on its sign, and span 0.04 eV (0% of ωB97M-V's).", "of_which_eV": {"zero-point": -0.04, "spin–orbit": -0.06}, "dissociation_energy_of_TaCl4(NHMe)⁺_into_these_in_ωB97M-V_eV": 1.52}, {"dissociative ionisation": "e⁻ + TaCl4(NHMe) → TaCl3(NHMe) + Cl⁺ + 2 e⁻", "eV": {"ωB97M-V": 16.76, "PBE0-D3(BJ)": 16.81, "r²SCAN-D4": 17.01, "B2GP-PLYP-D3(BJ)": 16.84, "CCSD(T)": 16.77}, "agreement": "They agree on its sign, and span 0.25 eV (1% of ωB97M-V's).", "of_which_eV": {"zero-point": -0.06, "spin–orbit": -0.04}, "dissociation_energy_of_TaCl4(NHMe)⁺_into_these_in_ωB97M-V_eV": 7.88}, {"dissociative attachment": "e⁻ + TaCl4(NHMe) → TaCl3(NHMe)⁻ + Cl", "eV": {"ωB97M-V": 2.44, "PBE0-D3(BJ)": 2.73, "r²SCAN-D4": 2.81, "B2GP-PLYP-D3(BJ)": 2.76, "CCSD(T)": 2.49}, "agreement": "They agree on its sign, and span 0.37 eV (15% of ωB97M-V's).", "of_which_eV": {"zero-point": -0.08, "spin–orbit": -0.12}, "dissociation_energy_of_TaCl4(NHMe)⁻_into_these_in_ωB97M-V_eV": 4.71}, {"dissociative attachment": "e⁻ + TaCl4(NHMe) → TaCl3(NHMe) + Cl⁻", "eV": {"ωB97M-V": 0.19, "PBE0-D3(BJ)": 0.32, "r²SCAN-D4": 0.41, "B2GP-PLYP-D3(BJ)": 0.45, "CCSD(T)": 0.35}, "agreement": "They agree on its sign, and span 0.26 eV (137% of ωB97M-V's).", "of_which_eV": {"zero-point": -0.06, "spin–orbit": -0.03}, "dissociation_energy_of_TaCl4(NHMe)⁻_into_these_in_ωB97M-V_eV": 2.47}, {"ion pair": "e⁻ + TaCl4(NHMe) → TaCl3(NHMe)⁺ + Cl⁻ + e⁻", "eV": {"ωB97M-V": 6.82, "PBE0-D3(BJ)": 6.84, "r²SCAN-D4": 6.82, "B2GP-PLYP-D3(BJ)": 6.86, "CCSD(T)": 6.88}, "agreement": "They agree on its sign, and span 0.06 eV (1% of ωB97M-V's).", "of_which_eV": {"zero-point": -0.04, "spin–orbit": -0.02}}]}, {"parts": [{"species": "TaCl4", "name": "tantalum tetrachloride", "spins": {"TaCl4": "doublet", "TaCl4⁺": "singlet", "TaCl4⁻": "triplet"}, "in_ωB97M-V_eV": {"adiabatic ionisation energy": 7.26, "adiabatic electron affinity": 1.92}}, {"species": "NHMe", "name": "methylaminyl radical", "spins": {"NHMe": "doublet", "NHMe⁺": "singlet", "NHMe⁻": "singlet"}, "in_ωB97M-V_eV": {"adiabatic ionisation energy, to NHMe⁺ (rearranged)": 5.94, "adiabatic electron affinity": 0.39}, "notes": ["NHMe⁺ has 1 stretched or broken C–H bond (2.00 Å) and 1 new N–H contact at a bonding distance (1.02 Å).", "In the search's def2-SVP, the lowest form with the neutral's bonds is a triplet 3.9 eV higher, which may not be a minimum."]}], "thresholds": [{"bond dissociation energy at 0 K": "TaCl4(NHMe) → TaCl4 + NHMe", "eV": {"ωB97M-V": 3.36, "PBE0-D3(BJ)": 3.37, "r²SCAN-D4": 3.36, "B2GP-PLYP-D3(BJ)": 3.6, "CCSD(T)": 3.53}, "agreement": "They agree on its sign, and span 0.24 eV (7% of ωB97M-V's).", "of_which_eV": {"zero-point": -0.16, "spin–orbit": 0.0}}, {"dissociative ionisation": "e⁻ + TaCl4(NHMe) → TaCl4⁺ + NHMe + 2 e⁻", "eV": {"ωB97M-V": 10.62, "PBE0-D3(BJ)": 10.5, "r²SCAN-D4": 10.38, "B2GP-PLYP-D3(BJ)": 10.63, "CCSD(T)": 10.66}, "agreement": "They agree on its sign, and span 0.28 eV (3% of ωB97M-V's).", "of_which_eV": {"zero-point": -0.14, "spin–orbit": 0.02}, "dissociation_energy_of_TaCl4(NHMe)⁺_into_these_in_ωB97M-V_eV": 1.73}, {"dissociative ionisation": "e⁻ + TaCl4(NHMe) → TaCl4 + NHMe⁺ (rearranged) + 2 e⁻", "eV": {"ωB97M-V": 9.3, "PBE0-D3(BJ)": 9.46, "r²SCAN-D4": 9.56, "B2GP-PLYP-D3(BJ)": 9.56, "CCSD(T)": 9.49}, "agreement": "They agree on its sign, and span 0.26 eV (3% of ωB97M-V's).", "of_which_eV": {"zero-point": -0.02, "spin–orbit": 0.0}, "dissociation_energy_of_TaCl4(NHMe)⁺_into_these_in_ωB97M-V_eV": 0.41}, {"dissociative attachment": "e⁻ + TaCl4(NHMe) → TaCl4⁻ + NHMe", "eV": {"ωB97M-V": 1.44, "PBE0-D3(BJ)": 1.58, "r²SCAN-D4": 1.66, "B2GP-PLYP-D3(BJ)": 1.86, "CCSD(T)": 1.71}, "agreement": "They agree on its sign, and span 0.42 eV (29% of ωB97M-V's).", "of_which_eV": {"zero-point": -0.19, "spin–orbit": -0.02}, "dissociation_energy_of_TaCl4(NHMe)⁻_into_these_in_ωB97M-V_eV": 3.71}, {"dissociative attachment": "e⁻ + TaCl4(NHMe) → TaCl4 + NHMe⁻", "eV": {"ωB97M-V": 2.97, "PBE0-D3(BJ)": 3.1, "r²SCAN-D4": 3.11, "B2GP-PLYP-D3(BJ)": 3.24, "CCSD(T)": 3.09}, "agreement": "They agree on its sign, and span 0.27 eV (9% of ωB97M-V's).", "of_which_eV": {"zero-point": -0.21, "spin–orbit": 0.0}, "dissociation_energy_of_TaCl4(NHMe)⁻_into_these_in_ωB97M-V_eV": 5.25}, {"ion pair": "e⁻ + TaCl4(NHMe) → TaCl4⁻ + NHMe⁺ (rearranged) + e⁻", "eV": {"ωB97M-V": 7.38, "PBE0-D3(BJ)": 7.67, "r²SCAN-D4": 7.86, "B2GP-PLYP-D3(BJ)": 7.81, "CCSD(T)": 7.66}, "agreement": "They agree on its sign, and span 0.48 eV (7% of ωB97M-V's).", "of_which_eV": {"zero-point": -0.05, "spin–orbit": -0.02}}]}], "notes": ["In ωB97M-V the lowest dissociative ionisation here is e⁻ + TaCl4(NHMe) → TaCl4 + NHMe⁺ (rearranged) + 2 e⁻, at 9.30 eV. It's the lowest in the other methods too.", "Of the thresholds given, the lowest whose ion keeps its own bonds is e⁻ + TaCl4(NHMe) → TaCl3(NHMe)⁺ + Cl + 2 e⁻, at 10.40 eV.", "In ωB97M-V the lowest dissociative attachment here is e⁻ + TaCl4(NHMe) → TaCl3(NHMe) + Cl⁻, at 0.19 eV. It's the lowest in the other methods too."]}, "structures": [{"species": "TaCl4(NHMe)", "spin": "singlet", "in_ωB97X-D3(BJ)": {"parts": [{"part": "Ta", "count": 1, "Hirshfeld_charge_e": 0.64}, {"part": "Cl", "count": 1, "distances_Å": {"Ta–Cl": 2.334}, "Hirshfeld_charge_e": -0.18}, {"part": "Cl", "count": 2, "distances_Å": {"Ta–Cl": 2.296}, "Hirshfeld_charge_e": -0.15}, {"part": "Cl", "count": 1, "distances_Å": {"Ta–Cl": 2.318}, "Hirshfeld_charge_e": -0.14}, {"part": "NHMe", "count": 1, "distances_Å": {"Ta–N": 1.935}, "Hirshfeld_charge_e": -0.03}], "angles_degrees": {"Cl–Ta–Cl": [91, 125, 177], "Cl–Ta–N": [88, 89, 117, 118]}, "zero_point_energy_eV": 1.635, "atoms_Å": "Ta 0.000 0.000 0.000; Cl -1.650 -1.625 -0.292; Cl 0.386 -0.736 2.140; Cl -1.493 1.648 -0.572; Cl 1.696 1.566 0.201; C 2.259 -0.655 -2.119; N 0.986 -0.853 -1.429; H 2.895 -1.535 -1.994; H 2.086 -0.493 -3.186; H 2.774 0.210 -1.712; H 0.494 -1.656 -1.803"}}, {"species": "TaCl4(NHMe)⁺", "spin": "doublet", "⟨S²⟩_in_ωB97M-V": 0.75, "starts_relaxed": {"by the learned potential": 23, "by DFT": 2}, "in_ωB97X-D3(BJ)": {"parts": [{"part": "Ta", "count": 1, "Hirshfeld_charge_e": 0.69, "Hirshfeld_spin": 0.01}, {"part": "Cl", "count": 4, "distances_Å": {"Ta–Cl": 2.241}, "Hirshfeld_charge_e": -0.01, "Hirshfeld_spin": 0.01}, {"part": "NHMe", "count": 1, "distances_Å": {"Ta–N": 2.272}, "Hirshfeld_charge_e": 0.33, "Hirshfeld_spin": 0.92}], "angles_degrees": {"Cl–Ta–Cl": [97, 98, 117, 119], "Cl–Ta–N": [82, 180]}, "zero_point_energy_eV": 1.591, "atoms_Å": "Ta 0.000 0.000 0.000; Cl -1.580 -1.228 -1.009; Cl 1.255 -0.962 1.586; Cl -1.352 1.168 1.343; Cl 0.894 1.727 -1.110; C 2.792 -1.098 -1.478; N 1.370 -1.188 -1.368; H 3.234 -2.083 -1.272; H 3.061 -0.856 -2.516; H 3.202 -0.353 -0.800; H 0.984 -1.889 -2.003"}}, {"species": "TaCl4(NHMe)⁻", "spin": "doublet", "⟨S²⟩_in_ωB97M-V": 0.75, "starts_relaxed": {"by the learned potential": 23, "by DFT": 2}, "in_ωB97X-D3(BJ)": {"parts": [{"part": "Ta", "count": 1, "Hirshfeld_charge_e": 0.44, "Hirshfeld_spin": 0.79}, {"part": "Cl", "count": 1, "distances_Å": {"Ta–Cl": 2.435}, "Hirshfeld_charge_e": -0.35, "Hirshfeld_spin": 0.06}, {"part": "Cl", "count": 2, "distances_Å": {"Ta–Cl": 2.361}, "Hirshfeld_charge_e": -0.28, "Hirshfeld_spin": 0.01}, {"part": "Cl", "count": 1, "distances_Å": {"Ta–Cl": 2.426}, "Hirshfeld_charge_e": -0.33, "Hirshfeld_spin": 0.07}, {"part": "NHMe", "count": 1, "distances_Å": {"Ta–N": 1.96}, "Hirshfeld_charge_e": -0.21, "Hirshfeld_spin": 0.06}], "angles_degrees": {"Cl–Ta–Cl": [90, 133, 179], "Cl–Ta–N": [86, 93, 113, 114]}, "zero_point_energy_eV": 1.607, "atoms_Å": "Ta 0.000 0.000 0.000; Cl -1.725 -1.691 -0.305; Cl 0.507 -0.875 2.134; Cl -1.493 1.677 -0.731; Cl 1.738 1.670 0.269; C 2.206 -0.674 -2.130; N 0.940 -0.911 -1.459; H 2.885 -1.531 -2.020; H 2.062 -0.494 -3.204; H 2.693 0.201 -1.701; H 0.462 -1.720 -1.840"}}], "notes_on_the_results": {"doubts": ["The triplet of TaCl3(NHMe)⁻ lies too close to its singlet to be sure of its spin.", "In ωB97M-V, TaCl3(NHMe)⁻ is a mixture of spins (⟨S²⟩ is 0.31, against 0.00 for a pure singlet), and no energy is corrected for that.", "The singlet of TaCl4⁻ lies too close to its triplet to be sure of its spin."]}, "run_times": ["ωB97X-D3(BJ) relaxations of a neutral species, with its vibrations, and its single points in four functionals and with spin–orbit coupling, and its ions at that structure, its Hartree–Fock orbitals and its dipole in small fields, in PySCF, 3 runs (5 to 11 atoms): 790 to 1,812 s each on 8 vCPUs (AMD EPYC).", "CCSD(T) in a quadruple-zeta basis, in PySCF, 12 runs (10 to 11 atoms): 429 to 13,051 s each on 32 vCPUs (AMD EPYC, Intel Xeon).", "search over the ions' shapes, conformers and spins, with the learned potential OrbMol-v2, 4 runs (5 to 11 atoms): 27 to 57 s each on 4 vCPUs (AMD EPYC).", "ωB97X-D3(BJ) relaxations of a cation, with its vibrations, and its single points in four functionals and with spin–orbit coupling, in PySCF, 3 runs (5 to 11 atoms): 286 to 2,295 s each on 8 vCPUs (AMD EPYC).", "ωB97X-D3(BJ) relaxations of an anion, with its vibrations, and its single points in four functionals and with spin–orbit coupling, in PySCF, 3 runs (5 to 11 atoms): 1,325 to 2,396 s each on 8 vCPUs (AMD EPYC).", "search over shapes, conformers and spins, with the learned potential OrbMol-v2 (10 atoms): 21 s on 4 vCPUs (AMD EPYC).", "ωB97X-D3(BJ) relaxations of a neutral species, with its vibrations, and its single points in four functionals and with spin–orbit coupling, and its ions at that structure, its Hartree–Fock orbitals and its dipole in small fields, in PySCF, 2 runs (1 to 6 atoms): 20 to 126 s each on 4 vCPUs (AMD EPYC).", "CCSD(T) in a quadruple-zeta basis, in PySCF, 6 runs (1 to 6 atoms): 6 to 38 s each on 4 vCPUs (AMD EPYC).", "ωB97X-D3(BJ) relaxations of a cation, with its vibrations, and its single points in four functionals and with spin–orbit coupling, in PySCF, 2 runs (1 to 6 atoms): 14 to 101 s each on 4 vCPUs (AMD EPYC).", "ωB97X-D3(BJ) relaxations of an anion, with its vibrations, and its single points in four functionals and with spin–orbit coupling, in PySCF, 2 runs (1 to 6 atoms): 13 to 78 s each on 4 vCPUs (AMD EPYC).", "CCSD(T) in a quadruple-zeta basis, in PySCF, 6 runs (5 atoms): 331 to 4,240 s each on 16 vCPUs (AMD EPYC, Intel Xeon)."]}